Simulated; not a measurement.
{"defect": "a vacancy of O", "place": "0.6 Å into the ZnO from interface 2, ZnO(11-20) over amorphous Al₂O₃", "stack": "amorphous Al₂O₃ on ZnO(11-20)", "series": ["the O vacancy in a stack of amorphous Al₂O₃ on ZnO(11-20), by its depth at interface 2, ZnO(11-20) over amorphous Al₂O₃"], "model": "The clean cell has 253 atoms and is 11.2 × 10.4 Å in the plane. It repeats 13 Å of ZnO and 12 Å of amorphous Al₂O₃, with no vacuum. The periodic stack has 13 Å of ZnO(11-20), at its own lattice, and 12 Å of amorphous Al₂O₃, with two abrupt interfaces and no hydrogen. The glass was melted and quenched between the crystal's faces, with springs to keep the crystal whole, on the learned potential NEP89, and then annealed on the learned potential PET-MAD, while a restraint kept the layers from polarising along the normal. This one was chosen from 8 that r²SCAN relaxed, by their energies, gaps, built-in fields and odd coordinations. r²SCAN aged it by keeping whichever of 210 local disturbances lowered it without ordering the glass further, and relaxed its atoms and its period. One that lowered it by 0.3 eV, at rough settings, wasn't kept. It is one model of many possible local structures. The disorder of so small a cell leaves a built-in field of about 0.7 V/nm in the film, in HSE06, which shifts its levels with depth.", "method": "Plane-wave PAW DFT in our DFT code, with waves that fade out about a cutoff of 510 eV and end at 561, the one k-point (¼, ¼, ¼) and 0.01 eV of Gaussian smearing. The meta-GGA r²SCAN and the screened hybrid HSE06 each relaxed all the atoms, at a fixed lattice. The learned potential PET-MAD, which knows no charge, relaxed 68 starts near this site and proposed 30 forms. Rough neutral single points, and then the relaxed states' orbitals, suggested which charges could be stable with the Fermi level between about -0.6 and 4.1 eV on HSE06's scale below. No charge past ±4 was tried, nor past ±2 in a cell that differs from the clean one only by an O atom or an added H. r²SCAN relaxed the likeliest forms, and some that were built by rule, with the charge +2, +1 or 0. In each charge that it held, it also relaxed any new form among the lowest two that another learned potential found from those forms and 32 or more distortions. That search had two rounds, whose starts and forms are counted together, repeats included. The second had more and other distortions, and handed up to twice as many forms to r²SCAN. HSE06 relaxed the lowest of them and further starts, with the charge +2, +1 or 0. Each charge's lowest state was then solved again, in every functional, with a free spin and a search for lower electronic states. A charge counts only if it stays at the defect. Its periodic images are removed by this study's own solution of Komsa and Pasquarello's model, with a Gaussian charge and a fitted dipole between layers of calculated permittivity, lined up at the far atoms. As a check, HSE06 relaxed each state again in a cell of twice the area, without that search. A layer's band edges are calculated apart, in the same functional on a k-mesh, and lined up by the potential at its inner atoms. They are the bulk material's, and lack a thin layer's confinement, though a monolayer's are those of the lone sheet. A crystal's have r²SCAN's shift from spin–orbit coupling, which nothing else has, and a glass's lie in the tails of its bands. No energy has vibrations or temperature.", "known_errors": "Against 10 measured levels of dangling bonds at Si and SiC under SiO₂, HSE06 was 0.58 eV off on average (28% of the gap). That failed our check, as it did no better between like cases than predicting no change. On Si its +1/0 levels were on average 0.31 eV too low (28%), and its 0/−1 levels 0.13 eV too high (12%). On SiC those of a C adatom over a second-layer C, which may not be the measured centre, were 2.01 eV too high (62%). Against 46 measured levels of main-group defects in bulk crystals, placed in the middle of such stacks' channels, HSE06 gave a value for 43, and was 0.13 eV off on average (7% of the gap). That missed our marks, but beat predicting no change between like cases. Against 24 measured levels of transition metals placed likewise, HSE06 was 0.18 eV off on average (13% of the gap). That passed our check. Against 9 measured levels in insulators, which are less surely assigned, HSE06 gave a value for 7, and was 0.54 eV off on average (8% of the insulator's calculated gap), mostly too low. That missed our marks, but beat predicting no change between like cases. Against 36 measured valence offsets at insulators, HSE06 was 0.73 eV off on average (36% of their size), mostly too low. That missed our marks, but beat predicting no change between like cases. HSE06's isotropic hyperfine couplings were a median of 22% from 9 measured ones. That missed our marks, but beat predicting no change between like cases. This stack's HSE06 barrier for holes from ZnO into amorphous Al₂O₃, as a mean over its interfaces, is 0.93 eV (85%) under the median of 2 laboratories' measurements. A 4×4 k-mesh moved r²SCAN's formation energies of seven defects by up to 0.03 eV (about 1%) in a stack on Si that is 12 Å wide, and a Si vacancy's by 0.18 eV (about 5%) in one of 11 Å. The search for forms had one round unless the method says two, and it can miss a lower one, above all in a glass. After one round, a harder search put some charge over 0.1 eV lower in r²SCAN in 18 of 70 random defects, by 0.55 eV on average (19% of those formation energies) and up to 1.3. After two, a third round did so in 8 of 50 others, by 0.47 eV on average (23% of those formation energies) and up to 1.0. A state with fewer than two unpaired electrons had our DFT code's light search for lower electronic states, and its standard one lowered none of 180 such states. In 139 defects, VASP's r²SCAN levels on the same structures differed by 0.02 eV on average (0.8% of the first layer's HSE06 gap).", "notes": ["At a level outside the gap of ZnO, one of the two charges would in time give its carrier to those bands. It stays at the defect here, since this thin cell's gap is wider or its own atoms hold it."], "conventions": "Edges, levels and orbitals count from each functional's own valence edge of ZnO, where that layer comes nearest to the defect. A formation energy has the Fermi level there, and exchanges atoms with O₂ molecules. Atoms keep their numbers in the clean stack. The near atoms' places count from the defect's centre, with z across the layers. Each is at its periodic image nearest that, so a bond may cross the cell's edge. An IAO charge is an atom's charge in our DFT code's intrinsic atomic orbitals. A distortion includes any shift of whole layers against each other, which so small a cell can exaggerate.", "the_site_in_the_clean_stack_in_HSE06": {"atoms": [{"atom": "O228", "bonds_angstrom": ["Al 1.847", "Zn 1.970", "Zn 2.001", "Zn 2.132"], "bond_angles_degrees": [92.7, 99.2, 100.4, 112.0, 113.4, 129.8], "iao_charge": -1.25}], "distances_between_its_neighbours_angstrom": [2.99, 3.04, 3.15, 3.16, 3.32, 3.49]}, "band_edges_eV": {"HSE06": {"ZnO": {"valence": 0.0, "conduction": 2.52}, "amorphous Al₂O₃": {"valence": -0.6, "conduction": 4.83}}, "HISS": {"ZnO": {"valence": 0.0, "conduction": 3.44}, "amorphous Al₂O₃": {"valence": -0.69, "conduction": 5.81}}, "TASK": {"ZnO": {"valence": 0.0, "conduction": 2.21}, "amorphous Al₂O₃": {"valence": -0.79, "conduction": 5.32}}, "r²SCAN": {"ZnO": {"valence": 0.0, "conduction": 1.24}, "amorphous Al₂O₃": {"valence": -0.69, "conduction": 3.68}}, "G₀W₀ from HSE06, in the bulk crystal, on HSE06's scale, with no like correction to the defect's levels": {"known_error": "G₀W₀'s edges aren't shown to be better than the hybrids'. It has no vertex terms or vibrations, its gap of Si is 1.41 eV, or 26% over the 1.12 measured at room temperature, and a start from r²SCAN made seven crystals' gaps 6 to 15% narrower.", "ZnO": {"valence": -1.18, "conduction": 2.63}}}, "lowest held charges as the Fermi level rises through the gap of ZnO": {"HSE06": ["+2", "0"], "HISS": ["+2", "0"], "TASK": ["+2", "0"], "r²SCAN": ["+2"]}, "charge_transition_levels": [{"charges": "+2/+1", "eV": {"HSE06": 2.73, "HISS": 3.35, "TASK": 2.02, "r²SCAN": 1.71}, "against ZnO": {"over the conduction edge": ["HSE06", "r²SCAN"], "in the gap": ["HISS", "TASK"]}, "in_HSE06": {"both_charges_can_be_the_lowest": false, "mass_weighted_distortion_angstrom_root_u": 7.2, "from the edges of ZnO, eV": {"over_valence": 2.73, "under_conduction": -0.21}, "from the edges of amorphous Al₂O₃, eV": {"over_valence": 3.33, "under_conduction": 2.1}, "at the fixed atoms of charge +1": {"vertical_level_eV": 1.27, "relaxation_energy_eV": 1.46}, "eV in a cell of twice the area": 2.81}}, {"charges": "+2/0", "eV": {"HSE06": 2.51, "HISS": 3.16, "TASK": 1.67, "r²SCAN": 1.51}, "against ZnO": {"in the gap": ["HSE06", "HISS", "TASK"], "over the conduction edge": ["r²SCAN"]}, "in_HSE06": {"both_charges_can_be_the_lowest": true, "mass_weighted_distortion_angstrom_root_u": 11.7, "note": "The two charges differ in their bonds, so the distortion and any relaxation energy include that rebonding, which may have a barrier.", "from the edges of ZnO, eV": {"over_valence": 2.51, "under_conduction": 0.01}, "from the edges of amorphous Al₂O₃, eV": {"over_valence": 3.11, "under_conduction": 2.32}, "eV in a cell of twice the area": 2.58}}, {"charges": "+1/0", "eV": {"HSE06": 2.29, "HISS": 2.96, "TASK": 1.32, "r²SCAN": 1.31}, "against ZnO": {"in the gap": ["HSE06", "HISS", "TASK"], "over the conduction edge": ["r²SCAN"]}, "in_HSE06": {"both_charges_can_be_the_lowest": false, "mass_weighted_distortion_angstrom_root_u": 5.4, "note": "The two charges differ in their bonds, so the distortion and any relaxation energy include that rebonding, which may have a barrier.", "from the edges of ZnO, eV": {"over_valence": 2.29, "under_conduction": 0.23}, "from the edges of amorphous Al₂O₃, eV": {"over_valence": 2.9, "under_conduction": 2.54}, "at the fixed atoms of charge +1": {"vertical_level_eV": 3.07, "relaxation_energy_eV": 0.78}, "at the fixed atoms of charge 0": {"vertical_level_eV": 1.11, "relaxation_energy_eV": 1.19}, "eV in a cell of twice the area": 2.36}}], "U = E(q+1) + E(q−1) − 2E(q), in eV, by q": {"+1": {"HSE06": -0.44, "HISS": -0.39, "TASK": -0.7, "r²SCAN": -0.41}}, "charge_states": [{"charge": "+2", "formation_energy_eV": {"HSE06": -0.75, "HISS": -1.65, "r²SCAN": 1.35}, "in_HSE06": {"net_spin_moment_mu_B": 0, "atoms": [{"atom": "Al161", "bonds_angstrom": {"O182": 1.749, "O213": 1.76, "O225": 1.761, "O124": 1.803}, "bond_angles_degrees": [88.2, 99.0, 103.0, 103.4, 122.8, 134.6], "iao_charge": 1.29, "iao_charge_in_the_clean_stack": 1.23}, {"atom": "Zn15", "bonds_angstrom": {"O90": 1.892, "O112": 1.907, "O97": 1.915}, "bond_angles_degrees": [113.8, 117.6, 123.3], "iao_charge": 1.43, "iao_charge_in_the_clean_stack": 1.46}, {"atom": "Zn5", "bonds_angstrom": {"O197": 1.862, "O106": 1.903, "O208": 1.921}, "bond_angles_degrees": [104.4, 121.6, 132.6], "iao_charge": 1.48, "iao_charge_in_the_clean_stack": 1.49}, {"atom": "Zn4", "bonds_angstrom": {"O182": 1.928, "O107": 1.928, "O245": 1.938}, "bond_angles_degrees": [112.1, 115.6, 119.0], "iao_charge": 1.49, "iao_charge_in_the_clean_stack": 1.48}, {"atom": "Al149", "bonds_angstrom": {"O189": 1.768, "O204": 1.776, "O125": 1.796, "O124": 1.822}, "bond_angles_degrees": [85.3, 110.2, 110.5, 111.1, 117.9, 119.4], "iao_charge": 1.28, "iao_charge_in_the_clean_stack": 1.25}, {"atom": "O182", "bonds_angstrom": {"Al161": 1.749, "Zn4": 1.928, "Al166": 1.939}, "bond_angles_degrees": [95.8, 98.0, 157.3], "iao_charge": -1.06, "iao_charge_in_the_clean_stack": -1.02}, {"atom": "Al176", "bonds_angstrom": {"O218": 1.76, "O241": 1.765, "O240": 1.79, "O238": 1.829}, "bond_angles_degrees": [88.7, 94.5, 100.7, 105.2, 110.9, 153.9], "iao_charge": 1.26, "iao_charge_in_the_clean_stack": 1.25}, {"atom": "O207", "bonds_angstrom": {"Al170": 1.752, "Al175": 1.845, "Al142": 1.865}, "bond_angles_degrees": [96.5, 98.6, 162.5], "iao_charge": -0.9, "iao_charge_in_the_clean_stack": -0.88}], "distances_across_the_defect_angstrom": {"Zn5–Zn4": 3.53, "Al161–Zn4": 3.6, "Al161–Zn15": 3.76, "Zn15–Zn4": 3.86, "Zn15–Zn5": 4.02, "Al161–Zn5": 4.2}, "broken_bonds_angstrom": {"Al149–O182": 3.1, "Al176–O207": 2.62}, "largest_move_of_a_host_atom_angstrom": {"within 5 Å": 1.04, "beyond": 0.27}, "included_correction_for_periodic_images_eV": 0.44, "near_atoms_angstrom": {"O182": [-0.41, -1.12, -1.15], "Al161": [-1.38, 0.21, -1.74], "Zn15": [-1.01, 0.55, 1.98], "Zn5": [2.45, 0.06, -0.01], "Zn4": [0.1, -2.57, 0.01], "O225": [-1.48, 1.93, -1.38], "O208": [2.1, 1.95, -0.01], "O112": [-0.83, 2.4, 1.54], "Zn3": [-0.09, 3.16, -0.32], "O97": [-2.72, -0.26, 1.71], "O197": [2.67, -0.88, -1.6], "O90": [0.05, -0.31, 3.29], "O106": [2.88, -0.34, 1.8], "O107": [-0.88, -2.85, 1.65], "O124": [-3.07, -0.36, -1.48], "O245": [2.01, -2.83, 0.25], "Al166": [-0.34, -2.08, -2.83], "O213": [-1.13, -0.41, -3.37], "Al149": [-3.28, -2.16, -1.64], "O125": [-1.98, -3.09, -2.47], "O189": [-3.67, -2.89, -0.08], "O204": [-4.77, -1.76, -2.52], "Al142": [-4.39, 1.93, -8.09], "Al170": [-3.74, 4.52, -8.73], "O207": [-5.08, 3.42, -8.98], "Al175": [4.96, 4.67, -9.67], "O218": [4.31, 3.2, -10.63], "O241": [-3.86, 1.95, -11.66], "O238": [4.91, 2.14, 11.45], "Al176": [-5.42, 2.77, -11.49], "O240": [-5.06, 4.51, -11.66]}}, "change of HSE06's formation energy in a cell of twice the area, eV": -0.14}, {"charge": "+1", "formation_energy_eV": {"HSE06": 1.98, "HISS": 1.7, "r²SCAN": 3.06}, "in_HSE06": {"net_spin_moment_mu_B": 1, "atoms": [{"atom": "Al161", "bonds_angstrom": {"O182": 1.752, "O225": 1.756, "O213": 1.759, "O124": 1.802}, "bond_angles_degrees": [86.5, 99.1, 101.8, 103.3, 122.4, 137.3], "iao_charge": 1.24, "iao_charge_in_the_clean_stack": 1.23}, {"atom": "Zn15", "bonds_angstrom": {"O112": 1.961, "O90": 1.963, "O97": 1.999}, "bond_angles_degrees": [106.7, 107.4, 116.3], "iao_charge": 1.2, "iao_charge_in_the_clean_stack": 1.46}, {"atom": "Zn5", "bonds_angstrom": {"O197": 1.913, "O208": 1.943, "O106": 1.945}, "bond_angles_degrees": [104.9, 117.5, 123.3], "iao_charge": 1.36, "iao_charge_in_the_clean_stack": 1.49}, {"atom": "Zn4", "bonds_angstrom": {"O182": 1.899, "O107": 1.92, "O245": 1.944}, "bond_angles_degrees": [111.3, 115.3, 129.1], "iao_charge": 1.33, "iao_charge_in_the_clean_stack": 1.48}, {"atom": "Al149", "bonds_angstrom": {"O189": 1.769, "O204": 1.781, "O125": 1.797, "O124": 1.822}, "bond_angles_degrees": [84.9, 109.9, 111.1, 111.8, 118.2, 118.4], "iao_charge": 1.29, "iao_charge_in_the_clean_stack": 1.25}, {"atom": "O182", "bonds_angstrom": {"Al161": 1.752, "Al166": 1.877, "Zn4": 1.899}, "bond_angles_degrees": [99.0, 117.8, 141.9], "iao_charge": -1.05, "iao_charge_in_the_clean_stack": -1.02}, {"atom": "Al176", "bonds_angstrom": {"O218": 1.76, "O241": 1.764, "O240": 1.792, "O238": 1.83}, "bond_angles_degrees": [88.5, 94.3, 100.6, 105.2, 110.6, 154.5], "iao_charge": 1.26, "iao_charge_in_the_clean_stack": 1.25}, {"atom": "O207", "bonds_angstrom": {"Al170": 1.751, "Al175": 1.846, "Al142": 1.87}, "bond_angles_degrees": [96.6, 98.4, 162.5], "iao_charge": -0.9, "iao_charge_in_the_clean_stack": -0.88}], "distances_across_the_defect_angstrom": {"Zn5–Zn4": 2.9, "Zn15–Zn4": 2.94, "Zn15–Zn5": 3.34, "Al161–Zn4": 3.45, "Al161–Zn15": 3.56, "Al161–Zn5": 3.94}, "broken_bonds_angstrom": {"Al149–O182": 3.03, "Al176–O207": 2.61}, "largest_move_of_a_host_atom_angstrom": {"within 5 Å": 1.0, "beyond": 0.28}, "hirshfeld_spins": {"Zn15": 0.24, "Zn4": 0.14, "Zn5": 0.13, "O182": 0.07}, "hyperfine_couplings_MHz": [{"atom": "Zn15", "isotope": "Zn-67", "isotropic": 281.8, "principal_values": [271.6, 272.4, 301.5]}, {"atom": "O182", "isotope": "O-17", "isotropic": -85.6, "principal_values": [-105.0, -76.0, -75.8]}, {"atom": "Zn4", "isotope": "Zn-67", "isotropic": 83.8, "principal_values": [75.3, 78.1, 98.1]}, {"atom": "Zn5", "isotope": "Zn-67", "isotropic": 82.6, "principal_values": [76.5, 77.4, 93.7]}], "localised_orbitals": [{"eV": 1.74, "spin": "up", "filling": 1.0, "share_on_the_near_atoms": 0.83, "largest_shares": {"Zn15": 0.23, "Zn4": 0.13, "Zn5": 0.12, "O182": 0.07}}, {"eV": 2.87, "spin": "down", "filling": 0.0, "share_on_the_near_atoms": 0.41, "largest_shares": {"Zn15": 0.1, "Zn4": 0.06, "Zn5": 0.05, "O182": 0.03}}], "included_correction_for_periodic_images_eV": 0.12, "near_atoms_angstrom": {"O182": [-0.42, -1.17, -1.22], "Zn15": [-0.75, 0.39, 1.73], "Zn4": [0.16, -2.05, 0.36], "Zn5": [2.12, 0.07, 0.06], "Al161": [-1.36, 0.21, -1.77], "O225": [-1.46, 1.92, -1.42], "O208": [2.02, 2.0, -0.01], "O112": [-0.81, 2.34, 1.56], "Zn3": [0.01, 3.07, -0.29], "O197": [2.61, -0.85, -1.55], "O97": [-2.64, -0.27, 1.72], "O90": [0.08, -0.31, 3.37], "O124": [-3.05, -0.37, -1.49], "O245": [1.95, -2.81, 0.27], "O106": [2.9, -0.33, 1.8], "O107": [-0.88, -2.87, 1.74], "Al166": [-0.33, -2.12, -2.84], "O213": [-1.12, -0.41, -3.4], "Al149": [-3.24, -2.17, -1.64], "O125": [-1.96, -3.11, -2.49], "O189": [-3.65, -2.9, -0.08], "O204": [-4.73, -1.78, -2.53], "Al142": [-4.4, 1.92, -8.1], "Al170": [-3.75, 4.51, -8.73], "O207": [-5.09, 3.42, -8.98], "Al175": [4.95, 4.68, -9.68], "O218": [4.3, 3.2, -10.64], "O241": [-3.87, 1.96, -11.66], "O238": [4.91, 2.14, 11.45], "Al176": [-5.43, 2.77, -11.49], "O240": [-5.07, 4.52, -11.66]}}, "change of HSE06's formation energy in a cell of twice the area, eV": -0.07}, {"charge": "0", "formation_energy_eV": {"HSE06": 4.27, "HISS": 4.66, "r²SCAN": 4.37}, "in_HSE06": {"net_spin_moment_mu_B": 0, "atoms": [{"atom": "Al161", "bonds_angstrom": {"O182": 1.758, "O225": 1.762, "O213": 1.765, "O124": 1.802}, "bond_angles_degrees": [86.1, 95.8, 99.9, 101.9, 119.3, 145.4], "iao_charge": 1.2, "iao_charge_in_the_clean_stack": 1.23}, {"atom": "Zn15", "bonds_angstrom": {"O112": 2.003, "O90": 2.041, "O97": 2.106, "Zn4": 2.559, "Zn5": 2.759}, "iao_charge": 1.04, "iao_charge_in_the_clean_stack": 1.46}, {"atom": "Zn5", "bonds_angstrom": {"O208": 1.98, "O106": 2.03, "O197": 2.048, "Zn4": 2.518, "Zn15": 2.759}, "iao_charge": 1.16, "iao_charge_in_the_clean_stack": 1.49}, {"atom": "Zn4", "bonds_angstrom": {"O182": 1.947, "O107": 1.977, "O245": 2.003, "Zn5": 2.518, "Zn15": 2.559}, "iao_charge": 1.19, "iao_charge_in_the_clean_stack": 1.48}, {"atom": "Al149", "bonds_angstrom": {"O189": 1.771, "O125": 1.804, "O204": 1.805, "O124": 1.828}, "bond_angles_degrees": [83.2, 108.3, 111.5, 113.1, 114.0, 122.5], "iao_charge": 1.29, "iao_charge_in_the_clean_stack": 1.25}, {"atom": "O182", "bonds_angstrom": {"Al161": 1.758, "Al166": 1.826, "Zn4": 1.947}, "bond_angles_degrees": [101.3, 126.6, 128.7], "iao_charge": -1.07, "iao_charge_in_the_clean_stack": -1.02}], "distances_across_the_defect_angstrom": {"Zn5–Zn4": 2.52, "Zn15–Zn4": 2.56, "Zn15–Zn5": 2.76, "Al161–Zn4": 3.34, "Al161–Zn15": 3.43, "Al161–Zn5": 3.71}, "new_bonds_angstrom": {"Zn4–Zn5": 2.52, "Zn4–Zn15": 2.56, "Zn5–Zn15": 2.76}, "broken_bonds_angstrom": {"Al149–O182": 2.69}, "largest_move_of_a_host_atom_angstrom": {"within 5 Å": 0.68, "beyond": 0.23}, "localised_orbitals": [{"eV": 1.57, "spin": "both", "filling": 1.0, "share_on_the_near_atoms": 0.86, "largest_shares": {"Zn15": 0.2, "Zn5": 0.16, "Zn4": 0.15, "O182": 0.07}}], "included_correction_for_periodic_images_eV": 0.0, "near_atoms_angstrom": {"Zn15": [-0.55, 0.35, 1.58], "Zn5": [1.81, 0.09, 0.18], "Zn4": [0.2, -1.82, 0.45], "O182": [-0.65, -1.38, -1.24], "Al161": [-1.36, 0.15, -1.74], "O225": [-1.45, 1.88, -1.42], "O208": [2.05, 2.05, 0.01], "O112": [-0.78, 2.34, 1.57], "Zn3": [0.05, 3.04, -0.26], "O197": [2.55, -0.81, -1.5], "O97": [-2.56, -0.26, 1.71], "O90": [0.1, -0.29, 3.41], "O245": [1.93, -2.82, 0.27], "O124": [-3.07, -0.35, -1.52], "O106": [2.95, -0.31, 1.82], "O107": [-0.85, -2.88, 1.75], "O213": [-1.08, -0.4, -3.39], "Al166": [-0.37, -2.19, -2.85], "Al149": [-3.19, -2.17, -1.65], "O125": [-2.01, -3.16, -2.59], "O189": [-3.62, -2.9, -0.09], "O204": [-4.72, -1.8, -2.54]}}, "change of HSE06's formation energy in a cell of twice the area, eV": 0.0}], "to_add_to_HSE06's_formation_energies_eV": {"with O from ZnO that is in equilibrium with the element Zn": -3.1}, "agreement_of_the_functionals": {"formation_energies_of_one_sign": "2 of 3"}, "run_times": ["r²SCAN relaxation in our DFT code, 28 runs (252 to 253 atoms): 73 to 535 s each on 16 vCPUs (AMD EPYC, AMD EPYC 9755, Intel Xeon, Intel Xeon 6975P-C).", "search of the defect's forms with the learned potential PET-MAD, 2 runs (252 atoms): 314 to 338 s each on 16 vCPUs (AMD EPYC).", "r²SCAN single point with a search for lower states in our DFT code, 4 runs (252 to 253 atoms): 106 to 193 s each on 16 vCPUs (AMD EPYC, Intel Xeon).", "r²SCAN rough single points on the proposed forms in our DFT code, 5 runs (252 atoms): 64 to 248 s each on 16 vCPUs (AMD EPYC, Intel Xeon).", "relaxations with a learned potential, and not DFT, 6 runs (252 atoms): 9 to 20 s each on one shared H100.", "HSE06 relaxation in our DFT code, 4 runs (252 to 253 atoms): 234 to 1,249 s each on 16 vCPUs (AMD EPYC, Intel Xeon).", "HSE06 single point with a search for lower states in our DFT code (253 atoms): 45 s on one H200.", "HSE06 single point with a search for lower states in our DFT code, 6 runs (252 atoms): 541 to 2,075 s each on 32 vCPUs (AMD EPYC, AMD EPYC 9755, Intel Xeon).", "HISS single point with a search for lower states in our DFT code, 3 runs (252 atoms): 721 to 2,016 s each on 32 vCPUs (AMD EPYC, Intel Xeon).", "HISS single point with a search for lower states in our DFT code (253 atoms): 56 s on one H200.", "TASK single point with a search for lower states in our DFT code, 4 runs (252 to 253 atoms): 144 to 364 s each on 16 vCPUs (AMD EPYC, Intel Xeon, Intel Xeon 6975P-C).", "HSE06 relaxation in our DFT code (506 atoms): 1,159 s on 60 vCPUs (Intel Xeon).", "HSE06 relaxation in our DFT code, 3 runs (505 atoms): 38 to 88 s each on one H100."]}